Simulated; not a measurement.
{"formula": "MgAu8Al2", "space_group": "C2/m", "property": "electric field gradients and quadrupole couplings", "method": {"name": "r²SCAN", "program": "dft", "known_error": "These runs use's own PAW data, which differ from the ground state's."}, "notes": ["The gradients are for atoms at rest. Vzz is the tensor's principal value of largest size. A coupling is the size of eQVzz/h, for the isotope's tabulated quadrupole moment Q (Stone, IAEA, INDC(NDS)-0833, 2021). A site's number counts its element's sites in the structure's order.", "Spin–orbit coupling is left out, which can move the gradients at and beside Au. In our tests it moved some heavy elements' by next to nothing, and Bi's in Bi₂Se₃ by over half."], "caution": "Some of these results are doubtful; see the notes after them.", "structure": {"cell": {"a": 14.621, "b": 4.074, "c": 6.629, "beta": 109.49}, "sites": [["Mg", "2a", 0, 0, 0], ["Au", "4i", 0.1076, 0, 0.4633], ["Au", "4i", 0.1758, 0, 0.9265], ["Au", "4i", 0.3461, 0, 0.7792], ["Au", "4i", 0.4612, 0, 0.2679], ["Al", "4i", 0.2855, 0, 0.3371]], "relaxed_in": "r²SCAN", "starting_structure": "a calculated one from the Alexandria database"}, "values": {"sites": {"Mg": {"Vzz_1e21_V_per_m2": -0.84, "asymmetry": 0.04, "isotope": "25Mg", "quadrupole_coupling_size_MHz": 4.04, "highest_NQR_line_MHz": 1.21}, "Au1": {"Vzz_1e21_V_per_m2": 9.26, "asymmetry": 0.15, "Vzz_axis": "at 56° to its shortest bond (to Al)", "isotope": "197Au", "quadrupole_coupling_size_MHz": 123, "highest_NQR_line_MHz": 61.5}, "Au2": {"Vzz_1e21_V_per_m2": 3.64, "asymmetry": 0.45, "Vzz_axis": "along its bonds to Au and Mg", "isotope": "197Au", "quadrupole_coupling_size_MHz": 48.2, "highest_NQR_line_MHz": 24.9}, "Au3": {"Vzz_1e21_V_per_m2": 12.5, "asymmetry": 0.53, "Vzz_axis": "at 53° to its shortest bond (to Al)", "isotope": "197Au", "quadrupole_coupling_size_MHz": 165, "highest_NQR_line_MHz": 86.5}, "Au4": {"Vzz_1e21_V_per_m2": 6.14, "asymmetry": 0.6, "Vzz_axis": "at 47° to its shortest bond (to Al)", "isotope": "197Au", "quadrupole_coupling_size_MHz": 81.2, "highest_NQR_line_MHz": 43.0}, "Al": {"Vzz_1e21_V_per_m2": 1.6, "asymmetry": 0.29, "isotope": "27Al", "quadrupole_coupling_size_MHz": 5.66, "highest_NQR_line_MHz": 1.67}}}, "ground_state": {"method": "r²SCAN", "program": "dft", "energy_above_hull_meV_per_atom": 15, "magnetic_order": "none"}, "notes_on_the_results": {"notes": ["At Au2, a coarser mesh of k-points changes the gradient by 7%.", "At Au4, a coarser mesh of k-points changes the gradient by 7%.", "By Löwdin's projections in the DFT code, Au1's d orbitals hold 9.69 electrons, and dxy + dx²−y² − (dxz + dyz)/2 − dz² is −0.02, with z along the axis of Vzz; Au3's d orbitals hold 9.70 electrons, and dxy + dx²−y² − (dxz + dyz)/2 − dz² is −0.02, with z along the axis of Vzz; Au4's d orbitals hold 9.76 electrons, and dxy + dx²−y² − (dxz + dyz)/2 − dz² is −0.02, with z along the axis of Vzz. These counts move charge from anions to cations, so they compare only between sites with like neighbours, and to about 0.03 electron. A positive imbalance makes Vzz more positive, but uneven p orbitals, which aren't counted, often outweigh it.", "The gradient at Au1, Au2, Au3 and Au4 is less sure than the known error says. Those of linear gold(I) were 11 to 38% too small, and those of square-planar gold(III) up to 1.9 mm/s off, most of all where the measured one is near zero.", "At Mg and Al, a coarser mesh of k-points may change the gradient by up to a quarter, or by 0.04 × 10²¹ V/m² where it is small."]}, "run_times": {"this_property": ["r²SCAN single point with electric field gradients (11 atoms, 1,024 k-points): 6.9 min on 4 vCPUs (Intel Xeon).", "r²SCAN single point with electric field gradients on a coarser k-mesh as a check (11 atoms, 512 k-points): 94 s on 4 vCPUs (Intel Xeon).", "r²SCAN single point (11 atoms, 512 k-points): 18 s on 16 vCPUs (AMD EPYC).", "Together these used 39 vCPU-minutes."]}}